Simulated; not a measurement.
{"formula": "Sr2Co2As2N", "space_group": "C2/m", "property": "relaxed structure and formation energy", "method": {"name": "r²SCAN", "program": "dft", "known_error": "On magnetic metals in our tests, it missed measured formation enthalpies by 0.08 eV per atom and volumes by 2% on average. Its competing phases and elements may have used one too. Put on one zero, their energies agreed within 0.13 meV per atom in nine of ten, but about one magnetic run in fifty ended in another state."}, "notes": ["A learned potential took the relaxation's first steps, and DFT finished it. No distortion of lower symmetry was looked for, except any that an order of spins or orbitals brings, so the crystal may be unstable against one.", "The hull is built from a list of measured and predicted phases of these elements, in the same method. Most of those were relaxed by a learned potential and then loosely by DFT, which in a few left the potential's cell as it was.", "In our tests the cohesive energies of 22 transition metals missed by 0.4 eV per atom on average, and a compound carries its elements' errors in proportion.", "The states at the Fermi level are averaged over about 0.1 eV.", "Our list of phases has no other structure of this formula, so none was compared.", "r²SCAN can give a metal moments that are too large, or that the real one lacks, and can choose the wrong order."], "caution": "Some of these results are doubtful; see the notes after them.", "structure": {"cell": {"a": 11.323, "b": 3.959, "c": 7.137, "beta": 124.13}, "sites": [["Sr", "4i", 0.4455, 0, 0.6996], ["Co", "4i", 0.1767, 0, 0.0673], ["As", "4i", 0.1886, 0, 0.7411], ["N", "2a", 0, 0, 0]], "relaxed_in": "r²SCAN", "before_relaxation": {"source": "a calculated one from the Alexandria database", "space_group": "C2/m", "cell": {"a": 11.373, "b": 3.991, "c": 7.146, "beta": 125.4}, "sites": [["Sr", "4i", 0.444, 0, 0.6971], ["Co", "4i", 0.1743, 0, 0.0692], ["As", "4i", 0.1912, 0, 0.7504], ["N", "2a", 0, 0, 0]]}}, "values": {"formation_energy_eV_per_atom": -0.755, "energy_above_hull_meV_per_atom": 0, "cohesive_energy_eV_per_atom": 4.12, "band_gap_eV": 0.0, "states_at_fermi_level_per_eV_per_atom": 0.39, "unenhanced_sommerfeld_coefficient_mJ_per_K2_per_mol_of_atoms": 0.93, "density_g_per_cm3": 5.73, "volume_Å3_per_atom": 18.92, "magnetic_order": "antiferromagnetic", "kind_of_order_is_decided_in_this_method": true, "net_moment_μB_per_formula_unit": 0.0, "dimensions_of_bonding": 3, "is_polar": false, "nearest_neighbours_Å": {"Co–N": 1.78, "Co–As": 2.4, "Sr–N": 2.72}, "neighbours": {"Sr": "2 N at 2.72 Å (93° apart), 5 As (1 at 3.09, 2 at 3.27 and 2 at 3.28 Å) and 2 Co at 3.15 Å [1 more As at 3.81 Å]", "Co": "1 N at 1.78 Å and 3 As (2 at 2.40 and 1 at 2.41 Å) [CoNAs₃ tetrahedron, angles 101 to 114°]", "As": "3 Co (2 at 2.40 and 1 at 2.41 Å) and 5 Sr (1 at 3.09, 2 at 3.27 and 2 at 3.28 Å)", "N": "2 Co at 1.78 Å (180° apart) and 4 Sr at 2.72 Å"}, "shortest_distances_of_other_pairs_Å": {"Co–Co": 3.06, "Sr–Sr": 3.69}, "lowest_mixture_of_other_formulas": [{"formula": "SrAs", "space_group": "P-62m", "share_of_atoms": 0.571, "formation_energy_eV_per_atom": -1.291, "structure_is_from": "the Materials Project"}, {"formula": "Co", "share_of_atoms": 0.286}, {"formula": "N2", "space_group": "Pa-3", "share_of_atoms": 0.143, "formation_energy_eV_per_atom": -0.016, "structure_is_from": "the Materials Project"}], "energy_above_that_mixture_meV_per_atom": -15}, "notes_on_the_results": {"notes": ["Through its 5 As and 2 N, Sr shares faces with 3 Sr, edges with 5 Sr and 6 Co, and corners with 6 Sr and 7 Co. Through its 3 As and 1 N, Co shares edges with 6 Sr and 2 Co, and corners with 7 Sr and 3 Co (Co–N/As–Co 111 to 180°).", "The formation energy is relative to fcc Sr (ferromagnetic in r²SCAN, unlike the real metal; the moments lower that metal by about 8 meV per Sr atom), ferromagnetic fcc Co (lower in r²SCAN than its usual form), black As (not its usual form) and N₂ molecules.", "The relaxed crystal is itself among the listed phases, one from Alexandria.", "In its magnetic order, a distortion strains the crystal by up to 1.2% and shifts atoms by up to 0.08 Å, which is averaged out in the structure that is given."]}, "run_times": {"relaxation_and_ground_state": ["The learned potential PET-OMat, first guess at the structure, which DFT may not use (7 atoms): 12 s on 4 vCPUs (AMD EPYC).", "r²SCAN single point, 3 runs (7 atoms): from 11 s (72 k-points, spin-polarised) to 15 s (360 k-points, light settings) on 4 vCPUs (AMD EPYC), summing to 38 s.", "r²SCAN single point, 26 runs: from 11 s (7 atoms, 720 k-points) to 43 s (14 atoms, 432 k-points, spin-polarised) on 16 vCPUs (AMD EPYC), summing to 7.7 min.", "r²SCAN relaxation, 8 runs (spin-polarised): from 17 s (7 atoms, 288 k-points, 5 steps) to 51 s (14 atoms, 180 k-points, 8 steps) on 16 vCPUs (AMD EPYC), summing to 4.2 min.", "r²SCAN single point with band energies (14 atoms, 432 k-points, bands at 474 k-points, spin-polarised): 1.9 min on 16 vCPUs (AMD EPYC).", "Together these used 3.7 vCPU-hours."]}}